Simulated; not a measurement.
{"formula": "PdP2", "space_group": "C2/c", "property": "point defect", "of": {"defect": "As on P's site"}, "method": {"name": "HSE06 supercell at one k-point, with the atoms held where r²SCAN left them after a search in PBEsol, and corrected for its size", "program": "VASP 6.6.1, with our DFT code for the band gap and the permittivities, and pydefect 0.10.1 for the correction", "known_error": "This sort of defect wasn't checked systematically, but donors' levels deeper than 0.1 eV were 0.3 eV from measured ones on average, and anion vacancies' 0.5 eV."}, "notes": ["Charges from +2 to −2 were calculated, in a supercell of 54 atoms whose images lie 10.0 Å apart. There, at one mean-value k-point, away from Γ, VASP relaxed 15 defect structures with PBEsol, and then, with r²SCAN, the best at each charge that the defect held. A relaxation stops, often at its first step in the second functional, once it is predicted to gain under 4 meV more in the first or 8 meV in the second, and that gain is counted. One that runs out of steps may have up to 50 meV left. The size correction (after Kumagai and Oba) uses a static permittivity of 18 to 21 by axis.", "VASP then ran HSE06 on one of the defect's structures and on the perfect cell, with the atoms held. Those are the states that were stable in r²SCAN or might become so, and the hybrid hasn't tested any other charge. The valence-band top is the perfect cell's highest level, moved by r²SCAN's step from its k-point to the true top, and the gap of 1.0 eV is HSE06's by our DFT code.", "An electron that might trap itself beside it wasn't sought. Only the nearest neighbours are listed, so longer bonds may be left out."], "structure": {"cell": {"a": 6.894, "b": 5.864, "c": 5.887, "beta": 121.67}, "sites": [["Pd", "4c", 0.25, 0.25, 0], ["P", "8f", 0.1862, 0.1241, 0.334]], "relaxed_in": "r²SCAN", "starting_structure": "a calculated one from the Materials Project"}, "values": {"host_band_gap_eV": 1.0, "stable_charges": [0], "transition_levels": []}, "ground_state": {"method": "r²SCAN", "program": "our DFT code", "energy_above_hull_meV_per_atom": 0, "magnetic_order": "none"}, "notes_on_the_results": {"notes": ["The defect is neutral at every Fermi level, with no level found in the gap. No positive state was found to be stable in the gap. No negative state was found to be stable in the gap.", "Counting from the valence-band top, the study from r²SCAN's energies, in the same gap, has no level in the gap.", "At a charge of 0, it has 2 P at 2.32 Å and 2 Pd at 2.41 Å, where P had 2 P at 2.22 Å and 2 Pd at 2.35 Å.", "The remaining notes are on the crystal's structure and ground state.", "At its size, the gap in r²SCAN is typically 20 to 40% too narrow, by our tests, and can be under half the real one."]}, "run_times": {"this_property": ["Our DFT code, r²SCAN single point (6 atoms, 100 k-points): 6 s on 4 vCPUs (AMD EPYC).", "Our DFT code, HSE06 single point with band energies (6 atoms, 150 k-points, bands at 10 k-points): 81 s on 16 vCPUs (AMD EPYC).", "Our DFT code, r²SCAN single point with band energies (6 atoms, 175 k-points, bands at 4 k-points): 6 s on 4 vCPUs (AMD EPYC).", "Our DFT code, r²SCAN DFPT Γ-point phonons, permittivity and Born charges with their ground state (6 atoms, 216 k-points, 405-point k-mesh for the density and further k-points of its own for the field's response): 43 s on 16 vCPUs (AMD EPYC).", "pydefect, finite-size charge corrections, 12 runs: 2 to 3 s each on 4 vCPUs, summing to 29 s.", "Its runs, timed or not, include those on the perfect crystal, and the semilocal search for the defect's structures."]}}